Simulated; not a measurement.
{"formula": "CaPd5P", "space_group": "P4/mmm", "property": "electric field gradients and quadrupole couplings", "method": {"name": "r²SCAN", "program": "dft", "known_error": "In our tests on 74 crystals, 83 quadrupole couplings of various elements lay typically 10% from the measured ones, and within 25% four times in five, though small ones can be far off."}, "notes": ["The gradients are for atoms at rest. Vzz is the tensor's principal value of largest size. A coupling is the size of eQVzz/h, for the isotope's tabulated quadrupole moment Q (Stone, IAEA, INDC(NDS)-0833, 2021). A site's number counts its element's sites in the structure's order."], "caution": "Some of these results are doubtful; see the notes after them.", "values": {"sites": {"Ca": {"Vzz_1e21_V_per_m2": -0.69, "asymmetry": 0.0, "Vzz_axis": "along c", "isotope": "43Ca", "quadrupole_coupling_size_MHz": 0.682, "highest_NQR_line_MHz": 0.146}, "Pd1": {"Vzz_1e21_V_per_m2": null}, "Pd2": {"Vzz_1e21_V_per_m2": null}, "P": {"Vzz_1e21_V_per_m2": 0.45, "asymmetry": 0.0}}}, "structure": {"cell": {"a": 3.972, "c": 7.143}, "sites": [["Ca", "1a", 0, 0, 0], ["Pd", "1c", 0.5, 0.5, 0], ["Pd", "4i", 0, 0.5, 0.3054], ["P", "1d", 0.5, 0.5, 0.5]], "relaxed_in": "r²SCAN", "starting_structure": "a guess, made by putting other elements into another crystal's structure, and relaxing or resizing it with learned potentials"}, "ground_state": {"method": "r²SCAN", "program": "dft", "energy_above_hull_meV_per_atom": 51, "magnetic_order": "none"}, "notes_on_the_results": {"notes": ["In 10²¹ V/m², Vzz comes out as −10.8 (asymmetry 0.00) at Pd1 and −1.01 (asymmetry 0.41) at Pd2. That isn't given as a value, since it's what is left of large parts that cancel, on which our codes have disagreed.", "At P, a coarser mesh of k-points may change the gradient by up to a quarter, or by 0.04 × 10²¹ V/m² where it is small."]}, "run_times": {"this_property": ["r²SCAN single point with electric field gradients (7 atoms, 3,584 k-points): 13 s on 16 vCPUs (AMD EPYC).", "r²SCAN single point with electric field gradients (7 atoms, 1,536 k-points): 18 s on 4 vCPUs (AMD EPYC).", "Together these used 4.7 vCPU-minutes."]}}